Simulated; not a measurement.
{"series": "Ru(CH2CHCH2)2(cod)* → Ru(CH2CHCH2)(CH2CHCH)(cod)* + H* (cod is 1,5-cyclooctadiene, C8H12) on Ru(0001)", "what_changes": "the layer that covers the face", "about": "These values are gathered from the members' own records, and the series may have further members that aren't given here. A pair of members is compared in the methods that have both. The methods disagree on it if two put it in opposite orders, each by more than any stated margin, and it's otherwise too close to tell if one is within that margin. Signs are counted likewise. A percentage is null where the mean size is within the margin. Agreement between methods doesn't show that they're right.", "quantities": [{"quantity": "the top above the free molecule, in eV", "methods_and_checks": ["Plane-wave PAW DFT. rev-vdW-DF2 made the structures and vibrations, from starts that learned potentials proposed, and r²SCAN+rVV10, optB88-vdW and RPBE are single points on those structures. optB88-vdW is close kin to rev-vdW-DF2, so their agreement shows little. RPBE has no dispersion, so it binds large fragments too weakly, to the slab and to each other. A star marks what is adsorbed. Energies are electronic, with no zero-point energy unless they say so. PET-MAD ran with D3 dispersion. A covered cell keeps its whole layer, and no barrier to getting through that is counted. Against 15 barriers of small molecules on Ru, Rh, Ir and NiAl, derived from measurements (three are those of functionals that match molecular beams, one of them RPBE), the mean absolute error was 0.41 eV (46% of the mean size) in rev-vdW-DF2, 0.50 (55%) in r²SCAN+rVV10, 0.35 (39%) in optB88-vdW and 0.16 (18%) in RPBE. On average rev-vdW-DF2 put the 7 from the gas 0.56 eV (77%) too low, the 5 splittings on the surface 0.29 eV (31%) too low and the 3 recombinations 0.28 eV (22%) too high. In rev-vdW-DF2, 29 differences between them of over 0.2 eV (0.87 on average) were 58% off, and 86% had the right sign. So rev-vdW-DF2 missed our pass mark (0.2 eV and 25%, with differences under 50% off and 85% right in sign). RPBE met it. Trends between faces are barely tested. No measured case had a halogen, a precursor or a large ligand, or was on Mo or a silicide. That check is of clean faces. Among spectators only two values were checked, water's binding among O on Ru and CO's barrier to burning among O on Rh (with 0.44 of a layer, against the measured 0.5), and the mean absolute error was 0.18 eV (20% of the mean size) in rev-vdW-DF2, 0.33 (37%) in r²SCAN+rVV10, 0.18 (21%) in optB88-vdW and 0.27 (30%) in RPBE. These are too few for a pass."], "members": [{"member": "none", "rev-vdW-DF2": -1.26, "r²SCAN+rVV10": -1.66, "optB88-vdW": -1.2, "RPBE": 0.72}, {"member": "CH2CHCH2*, 3 in the cell, or 1.9 a nm²", "note": "Its own record lists doubts.", "rev-vdW-DF2": -1.1, "r²SCAN+rVV10": -1.47, "optB88-vdW": -1.1, "RPBE": 1.15}, {"member": "CO*, 12 in the cell, or 7.5 a nm²", "note": "Its own record lists doubts.", "rev-vdW-DF2": -1.11, "r²SCAN+rVV10": -1.44, "optB88-vdW": -0.96, "RPBE": 2.44}, {"member": "NH*, 12 in the cell, or 7.5 a nm²", "note": "Its own record lists doubts. ", "rev-vdW-DF2": -0.61, "r²SCAN+rVV10": -1.04, "optB88-vdW": -0.61, "RPBE": 1.65}, {"member": "O*, 12 in the cell, or 7.5 a nm²", "note": "Its own record lists doubts.", "rev-vdW-DF2": -0.82, "r²SCAN+rVV10": -1.14, "optB88-vdW": -0.97, "RPBE": 1.08}, {"member": "H*, 16 in the cell, or 10.1 a nm²", "note": "Its own record lists doubts.", "rev-vdW-DF2": -0.96, "r²SCAN+rVV10": -1.33, "optB88-vdW": -0.84, "RPBE": 1.33}], "agreement": {"margin": 0.05, "all methods but RPBE": {"on_each_member's_sign": {"agree": 6, "disagree": 0}, "on_each_pair's_order": {"agree": 12, "disagree": 1, "too_close_to_tell": 2}}, "all methods": {"on_each_member's_sign": {"agree": 0, "disagree": 6}, "on_each_pair's_order": {"agree": 9, "disagree": 5, "too_close_to_tell": 1}}, "r²SCAN+rVV10 against rev-vdW-DF2": {"on_each_member's_sign": {"agree": 6, "disagree": 0}, "on_each_pair's_order": {"agree": 14, "disagree": 0, "too_close_to_tell": 1}, "mean_difference": -0.37, "mean_absolute_difference_as_percent_of_the_mean_size": 37.9, "mean_absolute_difference_in_changes_between_members_as_percent_of_their_mean_size": 17.8}, "optB88-vdW against rev-vdW-DF2": {"on_each_member's_sign": {"agree": 6, "disagree": 0}, "on_each_pair's_order": {"agree": 12, "disagree": 1, "too_close_to_tell": 2}, "mean_difference": 0.03, "mean_absolute_difference_as_percent_of_the_mean_size": 8.2, "mean_absolute_difference_in_changes_between_members_as_percent_of_their_mean_size": 45.1}, "RPBE against rev-vdW-DF2": {"on_each_member's_sign": {"agree": 0, "disagree": 6}, "on_each_pair's_order": {"agree": 9, "disagree": 5, "too_close_to_tell": 1}, "mean_difference": 2.37, "mean_absolute_difference_as_percent_of_the_mean_size": 242.8, "mean_absolute_difference_in_changes_between_members_as_percent_of_their_mean_size": 215.7}}}]}